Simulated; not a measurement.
{"formula": "Ca2Pt4GeSb3", "space_group": "P-4m2", "property": "plasma frequency and Fermi velocity", "method": {"name": "r²SCAN", "program": "The DFT code and BoltzTraP2 26.3.1", "known_error": "In our tests on 28 metals, its plasma frequencies missed the measured ones by 13% in the median and were mostly too high, most of all in the magnets Fe and FeSn, at 1.7 and 2.6 times the measured."}, "notes": ["BoltzTraP2 interpolated the bands from 605 irreducible k-points. The sums over the Fermi surface are at 300 K, without spin–orbit coupling. The plasma frequency is Drude's, unscreened. All electrons are taken to have one mean free path λ, which isn't calculated. Correlations that make electrons heavier are left out."], "structure": {"cell": {"a": 4.535, "c": 10.55}, "sites": [["Ca", "2g", 0, 0.5, 0.2462], ["Pt", "1a", 0, 0, 0], ["Pt", "1b", 0.5, 0.5, 0], ["Pt", "2g", 0, 0.5, 0.6214], ["Ge", "1c", 0.5, 0.5, 0.5], ["Sb", "1d", 0, 0, 0.5], ["Sb", "2g", 0, 0.5, 0.8669]], "relaxed_in": "r²SCAN", "starting_structure": "a calculated one from the Alexandria database"}, "values": {"plasma_frequency_eV": 4.61, "rms_fermi_velocity_1e5_m_per_s": 5.89, "resistivity_times_mean_free_path_1e-16_ohm_m2": 14.8, "lowest_plasma_frequency_eV": 3.74, "highest_plasma_frequency_eV": 4.99, "resistivity_times_mean_free_path_along_best_axis_1e-16_ohm_m2": 12.9, "resistivity_times_mean_free_path_along_worst_axis_1e-16_ohm_m2": 20.7}, "ground_state": {"method": "r²SCAN", "program": "dft", "energy_above_hull_meV_per_atom": 90, "magnetic_order": "none"}, "notes_on_the_results": {"notes": ["The plasma frequency is 4.99 eV in the ab plane and 3.74 along c, with a root mean square of 4.61. On their own k-mesh, these sums have 0.51 states per eV and atom at the Fermi level.", "The resistivity times λ is 12.9 × 10⁻¹⁶ Ω m² in the ab plane and 20.7 along c, with a harmonic mean of 14.8."]}, "run_times": {"this_property": ["r²SCAN single point with band energies (10 atoms, 196 k-points, bands at 42 k-points): 35 s on 4 vCPUs (Intel Xeon).", "r²SCAN single point with band energies, 6 runs (10 atoms, 196 k-points): from 12 s (bands at 105 k-points) to 44 s (bands at 320 k-points) on 16 vCPUs, summing to 3.1 min.", "BoltzTraP2, band interpolation and Boltzmann transport, 4 runs (10 atoms, 6 bands): from 7 s (42 irreducible k-points) to 13 s (605 irreducible k-points) on 4 vCPUs (AMD EPYC), summing to 35 s.", "Together these used 55 vCPU-minutes."]}}